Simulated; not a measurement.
{"formula": "SrAg5Al7", "space_group": "Imm2", "property": "relaxed structure and formation energy", "method": {"name": "r²SCAN", "program": "dft", "known_error": "On alloys and other crystals with few anions or none in our tests, it missed measured formation enthalpies by 0.05 eV per atom and volumes by 1.5% on average. Its competing phases and elements may have used any of our builds. Put on one zero, their energies agreed within 0.13 meV per atom in nine of ten, but about one magnetic run in fifty ended in another state."}, "notes": ["A learned potential took the relaxation's first steps, and DFT finished it. No distortion of lower symmetry was looked for, except any that an order of spins or orbitals brings, so the crystal may be unstable against one.", "The hull is built from a list of measured and predicted phases of these elements, in the same method. Most of those were relaxed by a learned potential and then loosely by DFT, which in a few left the potential's cell as it was.", "In our tests the cohesive energies of 22 transition metals missed by 0.4 eV per atom on average, and a compound carries its elements' errors in proportion.", "The states at the Fermi level are averaged over about 0.1 eV.", "A label such as Ag1 counts that element's sites, in the structure's order.", "The formation energy is relative to fcc Sr (ferromagnetic in r²SCAN, unlike the real metal; the moments lower that metal by about 8 meV per Sr atom), fcc Ag and fcc Al.", "Our list of phases has no other structure of this formula, so none was compared."], "structure": {"cell": {"a": 5.511, "b": 9.302, "c": 9.183}, "sites": [["Sr", "2a", 0, 0, 0], ["Ag", "2b", 0, 0.5, 0.2895], ["Ag", "8e", 0.2485, 0.2575, 0.7479], ["Al", "2a", 0, 0, 0.3572], ["Al", "2a", 0, 0, 0.6448], ["Al", "2b", 0, 0.5, 0.7354], ["Al", "4d", 0, 0.2742, 0.4965], ["Al", "4d", 0, 0.3564, 0.0083]], "relaxed_in": "r²SCAN", "before_relaxation": {"source": "a calculated one from the Alexandria database", "space_group": "Imm2", "cell": {"a": 5.53, "b": 9.456, "c": 9.226}, "sites": [["Sr", "2a", 0, 0, 0], ["Ag", "2b", 0, 0.5, 0.2884], ["Ag", "8e", 0.2488, 0.2585, 0.7485], ["Al", "2a", 0, 0, 0.3589], ["Al", "2a", 0, 0, 0.646], ["Al", "2b", 0, 0.5, 0.7285], ["Al", "4d", 0, 0.2804, 0.4967], ["Al", "4d", 0, 0.3557, 0.0079]]}}, "values": {"formation_energy_eV_per_atom": -0.148, "energy_above_hull_meV_per_atom": 11, "cohesive_energy_eV_per_atom": 3.32, "band_gap_eV": 0.0, "states_at_fermi_level_per_eV_per_atom": 0.24, "unenhanced_sommerfeld_coefficient_mJ_per_K2_per_mol_of_atoms": 0.56, "density_g_per_cm3": 5.76, "volume_Å3_per_atom": 18.11, "magnetic_order": "none", "dimensions_of_bonding": 3, "is_polar": true, "nearest_neighbours_Å": {"Ag–Al": 2.64, "Al–Al": 2.64, "Ag–Ag": 2.74, "Sr–Al": 3.26}, "neighbours": {"Sr": "10 Al at 3.26 to 3.50 Å and 10 Ag (2 at 3.37, 4 at 3.49 and 4 at 3.60 Å)", "Ag1": "4 Ag at 2.79 Å, 6 Al (2 at 2.83, 2 at 2.91 and 2 at 3.06 Å) and 2 Sr at 3.37 Å [distorted icosahedron]", "Ag2": "7 Al at 2.64 to 2.92 Å, 3 Ag (1 at 2.74, 1 at 2.77 and 1 at 2.79 Å) and 2 Sr at 3.49 and 3.60 Å [icosahedron]", "Al1": "5 Al (1 at 2.64, 2 at 2.85 and 2 at 2.97 Å), 4 Ag at 2.83 Å and 1 Sr at 3.28 Å", "Al2": "7 Al (1 at 2.64, 2 at 2.89 and 4 at 3.31 Å), 6 Ag (4 at 2.92 and 2 at 3.06 Å) and 1 Sr at 3.26 Å", "Al3": "4 Ag at 2.64 Å, 6 Al (2 at 2.84, 2 at 2.97 and 2 at 3.04 Å) and 2 Sr at 3.50 Å [distorted icosahedron]", "Al4": "5 Ag (4 at 2.69 and 1 at 2.83 Å), 5 Al at 2.85 to 3.04 Å and 2 Sr at 3.47 Å [distorted icosahedron]", "Al5": "8 Al at 2.67 to 3.36 Å, 5 Ag (2 at 2.81, 2 at 2.90 and 1 at 2.91 Å) and 1 Sr at 3.32 Å"}, "lowest_mixture_of_other_formulas": [{"formula": "AgAl", "space_group": "Pmmn", "share_of_atoms": 0.462, "formation_energy_eV_per_atom": -0.043, "structure_is_from": "Alexandria"}, {"formula": "SrAg2Al3", "space_group": "P6/mmm", "share_of_atoms": 0.462, "formation_energy_eV_per_atom": -0.302, "structure_is_from": "Alexandria"}, {"formula": "Al", "share_of_atoms": 0.077}], "energy_above_that_mixture_meV_per_atom": 11}, "notes_on_the_results": {"notes": ["The relaxed crystal is itself among the listed phases, one from Alexandria.", "No lower state came from starting with parallel spins."]}, "run_times": {"relaxation_and_ground_state": ["The learned potential PET-MAD, first guess at the structure, which DFT may not use (13 atoms): 15 s on 4 vCPUs (AMD EPYC).", "r²SCAN single point, 4 runs (13 atoms): from 17 s (160 k-points, light settings) to 33 s (160 k-points, spin-polarised, light settings) on 4 vCPUs (AMD EPYC), summing to 1.7 min.", "r²SCAN single point (13 atoms, 384 k-points): 13 s on 16 vCPUs (AMD EPYC).", "r²SCAN relaxation, 2 runs (13 atoms): 16 s (160 k-points, 5 steps) and 20 s (384 k-points, 4 steps) on 16 vCPUs.", "r²SCAN single point with band energies (13 atoms, 180 k-points, bands at 145 k-points): 22 s on 16 vCPUs (AMD EPYC).", "Together these used 27 vCPU-minutes."]}}